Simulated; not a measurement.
{"formula": "Bi6TaO12", "space_group": "R-3", "property": "electric field gradients and quadrupole couplings", "method": {"name": "r²SCAN", "program": "dft", "known_error": "In our tests on 74 crystals, 83 quadrupole couplings of various elements lay typically 10% from the measured ones, and within 25% four times in five, though small ones can be far off."}, "notes": ["The gradients are for atoms at rest. Vzz is the tensor's principal value of largest size. A coupling is the size of eQVzz/h, for the isotope's tabulated quadrupole moment Q (Stone, IAEA, INDC(NDS)-0833, 2021, and for Bi arXiv:2503.19488). A site's number counts its element's sites in the structure's order. The gradients are calculated with harder PAW data than usual, which can change the gradients at elements other than Bi by about a tenth.", "Spin–orbit coupling is left out, which can move the gradients at and beside Bi and Ta. In our tests it moved some heavy elements' by next to nothing, and Bi's in Bi₂Se₃ by over half."], "caution": "Some of these results are doubtful; see the notes after them.", "structure": {"cell": {"a": 10.335, "c": 9.455}, "sites": [["Bi", "18f", 0.0464, 0.2412, 0.6627], ["Ta", "3a", 0, 0, 0], ["O", "18f", 0.0415, 0.1767, 0.8825], ["O", "18f", 0.0389, 0.2018, 0.3845]], "relaxed_in": "r²SCAN", "starting_structure": "a calculated one from the Alexandria database"}, "values": {"sites": {"Bi": {"Vzz_1e21_V_per_m2": -23.5, "asymmetry": 0.58, "Vzz_axis": "at 52° to its shortest bond (to O)", "isotope": "209Bi", "quadrupole_coupling_size_MHz": 240, "highest_NQR_line_MHz": 38.9}, "Ta": {"Vzz_1e21_V_per_m2": 1.15, "asymmetry": 0.0, "isotope": "181Ta", "quadrupole_coupling_size_MHz": 88.4, "highest_NQR_line_MHz": 19.0}, "O1": {"Vzz_1e21_V_per_m2": 4.15, "asymmetry": 0.44, "isotope": "17O", "quadrupole_coupling_size_MHz": 2.57, "highest_NQR_line_MHz": 0.743}, "O2": {"Vzz_1e21_V_per_m2": -6.7, "asymmetry": 0.91, "isotope": "17O", "quadrupole_coupling_size_MHz": 4.15, "highest_NQR_line_MHz": 1.11}}}, "ground_state": {"method": "r²SCAN", "program": "dft", "energy_above_hull_meV_per_atom": 48, "magnetic_order": "none"}, "notes_on_the_results": {"notes": ["By Löwdin's projections, Bi's p orbital along the axis of Vzz holds 0.61 electrons, and the two across it 0.52 each on average. These counts move charge from anions to cations, so they compare only between sites with like neighbours, and to about 0.03 electron. In our tests an imbalance of under 0.2 electron followed the gradient poorly.", "At Ta, O1 and O2, a coarser mesh of k-points may change the gradient by up to a quarter, or by 0.04 × 10²¹ V/m² where it is small.", "Where the asymmetry is near 1, Vzz's sign and axis say little.", "The remaining notes are on the crystal's structure and ground state.", "The ground state's Fermi level lies about 0.2 eV below a gap of about 3.3 eV, with 1 hole between them for every 19 atoms."]}, "run_times": {"this_property": ["r²SCAN single point with electric field gradients, 2 runs (19 atoms, 800 eV cutoff): 31 s (325 k-points) and 61 s (800 k-points) on 16 vCPUs (AMD EPYC).", "r²SCAN single point (19 atoms, 325 k-points): 14 s on 16 vCPUs (AMD EPYC).", "Together these used 28 vCPU-minutes."]}}